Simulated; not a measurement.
{"step": "CH3OH* → CH3O* + H*", "face": "C54-TiSi₂(131)", "about": "Part of a network of reactions for the thermal atomic layer deposition of TiSi2 on itself. The slab was cut from the crystal at rev-vdW-DF2's lattice (a = 4.805, b = 8.267, c = 8.541 Å), and is 7.5 Å thick, with its lowest 50% of atoms held and Si and Ti outermost. In rev-vdW-DF2 its surface energy is 10% above that of the lowest face that was tried, (111), at chemical potentials midway between those of the film's equilibria with its two neighbouring solids. In rev-vdW-DF2's tests of this slab with Cl, CO and an adatom, a finer k-mesh than the energies' moved an energy of adsorption by up to 0.01 eV (0.8%), a wider cell (where the site was the same) by 0.008 eV (0.5%), and more held layers by 0.01 eV (0.7%), where the percentages are of those energies' mean size. By rev-vdW-DF2's static energies this ending would take up more Si even at the film's Si-poor limit, so a lone fragment here binds to a face that would probably be partly covered. The film is taken to be this form of the crystal, though it may grow in another, or be amorphous.", "method": "Plane-wave PAW DFT in our DFT code. rev-vdW-DF2 made the structures and vibrations, from starts that learned potentials proposed, and r²SCAN+rVV10, optB88-vdW and RPBE are single points on those structures. optB88-vdW is close kin to rev-vdW-DF2, so their agreement shows little, and RPBE has no dispersion, so it binds large fragments too weakly. A star marks what is adsorbed. Each fragment is alone in its cell on a clean face, where a film that grows is crowded and rough. Energies are electronic, with no zero-point energy unless they say so. The slab is Ti24Si48, with its lowest 36 atoms held, in a cell of 1.11 nm² by 25 Å, with a dipole correction. Its k-mesh is 2×2 shifted for structures and 3×3 shifted for energies, which are extrapolated from a Gaussian smearing of 0.2 eV. Each energy had a search for lower electronic states. rev-vdW-DF2's also tested for a magnet, and the other methods have spin only where it found one. Wavenumbers are with the slab held still, so by the reduced mass the stretch of a bond to one of its atoms is too low, by up to about half where that atom is much the lighter. Reactants and products are each at their lowest found, and apart, from runs that aren't among those timed here. Free molecules and solids were relaxed in rev-vdW-DF2 too, in cells and meshes of their own, and each method has one cutoff for them and the slab. Atoms count as bonded within 1.22 times the sum of their covalent radii plus 0.1 Å, and hollows of different stacking aren't told apart.", "search": "The learned potential PET-MAD began 18 scans and 40 guesses with the bonds half made, and refined the lowest, which it also tried at 24 other places. Another learned potential climbed from 32 copies of the lowest tops. DFT tried 4 of the lowest paths, and a lower one may exist. Moves between sites and conformers are taken to be faster than the step. One calculator jumped between all these structures, which is the likely cause of any warning on its trajectory's energy.", "known_errors": ["Against 15 barriers of small molecules on Ru, Rh, Ir and NiAl, derived from measurements (three are those of functionals that match molecular beams, one of them RPBE), the mean absolute error was 0.41 eV (46% of the mean size) in rev-vdW-DF2, 0.50 (55%) in r²SCAN+rVV10, 0.35 (39%) in optB88-vdW and 0.16 (18%) in RPBE. On average rev-vdW-DF2 put the 7 from the gas 0.56 eV (77%) too low, the 5 splittings on the surface 0.29 eV (31%) too low and the 3 recombinations 0.28 eV (22%) too high. In rev-vdW-DF2, 29 differences between them of over 0.2 eV (0.87 on average) were 58% off, and 86% had the right sign. So rev-vdW-DF2 missed our pass mark (0.2 eV and 25%, with differences under 50% off and 85% right in sign). RPBE met it. Trends between faces are barely tested. No measured case had a halogen, a precursor or a large ligand, or was on Mo or a silicide.", "A random 162 steps were searched again on PET-MAD alone, about three times as hard and from another seed. In rev-vdW-DF2 its top was over 0.1 eV lower (about 14% of a typical barrier) in 24, and that much higher in 11. Only 10 of the lower ones were converged saddles that lead to the products, and those were at most 0.5 eV lower.", "As a test of the program alone, VASP made r²SCAN+rVV10 single points on the same structures for 1099 steps of smaller fragments without spin. Its barriers differed from our DFT code's by a mean 0.004 eV (0.6% of their mean size), and by at most 0.03."], "outcome": "The top is a saddle that was converged on DFT's forces, with a negative curvature along its mode. DFT relaxations from its two sides gave the structures before and after it. Those could stop at 0.05 eV/Å, so either may be a shelf and no true minimum.", "top_above_the_reactants_eV": {"rev-vdW-DF2": 0.45, "r²SCAN+rVV10": 0.52, "optB88-vdW": 0.47, "RPBE": 0.51, "range": "0.07 eV, 14% of their mean size (0.07 eV without RPBE)"}, "top_above_the_free_molecule_eV": {"rev-vdW-DF2": -0.87, "r²SCAN+rVV10": -0.92, "optB88-vdW": -0.9, "RPBE": -0.26, "range": "0.66 eV, 89% of their mean size (0.05 eV without RPBE)", "signs": "agree"}, "reaction_energy_eV": {"rev-vdW-DF2": -0.75, "r²SCAN+rVV10": -0.66, "optB88-vdW": -0.79, "RPBE": -0.7, "range": "0.13 eV, 18% of their mean size (0.13 eV without RPBE)", "signs": "agree"}, "rates": {"about": "By transition-state theory, at kT/h over the highest in free energy of the top and the two sides, with no tunnelling, diffusion or count of equivalent paths. Where two fragments meet, a constant is per site, and is to be multiplied by both coverages. The adsorbate's atoms vibrate harmonically on a rigid slab, with imaginary modes and those under 50 cm⁻¹ raised to that, which understates the entropy of what is loosely bound.", "°C": [200, 300, 400], "forward": {"rev-vdW-DF2_zero_point_change_to_the_top_eV": -0.2, "rev-vdW-DF2_prefactor_over_the_top_at_300_°C_per_s": "7.4e+12", "log10_rate_constant_per_s": {"rev-vdW-DF2": [10.1, 10.7, 11.0], "r²SCAN+rVV10": [9.4, 10.1, 10.5], "optB88-vdW": [10.0, 10.6, 10.9], "RPBE": [9.5, 10.2, 10.6], "range": [0.7, 0.6, 0.5], "range_without_RPBE": [0.7, 0.6, 0.5]}}, "backward": {"rev-vdW-DF2_zero_point_change_to_the_top_eV": -0.05, "rev-vdW-DF2_prefactor_over_the_top_at_300_°C_per_s": "4.5e+12", "log10_rate_constant_per_s": {"rev-vdW-DF2": [0.3, 2.5, 4.1], "r²SCAN+rVV10": [0.6, 2.7, 4.2], "optB88-vdW": [-0.2, 2.1, 3.7], "RPBE": [0.2, 2.4, 4.0], "range": [0.8, 0.6, 0.5], "range_without_RPBE": [0.8, 0.6, 0.5]}}, "from_the_gas": {"about": "Of an ideal gas that is trapped at every collision, and then either leaves or takes this step, on 15 sites a nm².", "collisions_per_site_and_s_at_10_Pa": [14000.0, 13000.0, 12000.0], "log10_chance_per_collision": {"rev-vdW-DF2": [0.0, 0.0, 0.0], "r²SCAN+rVV10": [0.0, 0.0, 0.0], "optB88-vdW": [0.0, 0.0, 0.0], "RPBE": [0.0, -0.2, -0.3], "range": [0.0, 0.2, 0.3], "range_without_RPBE": [0.0, 0.0, 0.0]}}}, "in_rev-vdW-DF2": {"apart": {"CH3OH*": "O to 1 Ti", "CH3O*": "O to 1 Ti", "H*": "H to 2 Ti"}, "along_the_path": {"before": {"eV_against_the_top_on_the_structures_mesh": -0.43, "parting_O5–H6_Å": 0.98, "bonded": "O to 1 Ti"}, "top": {"eV_against_the_top_on_the_structures_mesh": 0.0, "parting_O5–H6_Å": 1.32, "bonded": "O to 1 Ti; H to 1 Si"}, "after": {"eV_against_the_top_on_the_structures_mesh": -1.22, "parting_O5–H6_Å": 3.16, "bonded": "O to 1 Ti; H to 1 Si and 1 Ti"}}, "at_the_top": {"bonds_to_the_slab_Å": {"O5–Ti(s)": [1.95], "H6–Si(s)": [1.86]}, "own_bonds_Å": {"C1–H2": 1.1, "C1–H3": 1.1, "C1–H4": 1.1, "C1–O5": 1.42}, "bader_charge_e": -0.42, "bader_charges_e": {"C1": 0.49, "H2": 0.02, "H3": 0.02, "H4": 0.03, "O5": -1.1, "H6": 0.12}, "work_function_eV": {"clean": 4.38, "with_it": 4.07}, "d_band_centre_of_the_bonded_atoms_when_clean_eV": 0.95, "largest_move_of_a_slab_atom_Å": 0.18, "wavenumbers_cm-1": "1245i 57 74 87 156 197 391 683 1036 1091 1136 1211 1417 1435 1439 2913 2985 3010", "structure_Å": "C1 0.00 0.00 2.99; H2 -0.09 -1.08 2.78; H3 0.69 0.15 3.83; H4 -0.99 0.40 3.25; O5 0.48 0.69 1.84; H6 1.42 0.01 1.21; Ti(s) 0.13 1.30 0.03; Si(s) 2.84 0.03 0.02"}}, "notes": ["No barrier was sought between the gas and its adsorbed state."], "run_times": ["a search for a fragment's poses with the learned potential PET-MAD (78 atoms): 232 s on 16 vCPUs (AMD EPYC).", "a search for a step's saddles with the learned potential PET-MAD (78 atoms): 749 s on 16 vCPUs (AMD EPYC).", "rev-vdW-DF2 search for a saddle and its ends in our DFT code, with the learned potential PET-MAD choosing the steps, 2 runs (78 atoms): 777 to 786 s each on 16 vCPUs (AMD EPYC, Intel Xeon).", "rev-vdW-DF2 relaxation of a slab in our DFT code (72 atoms): 31 s on 16 vCPUs (AMD EPYC).", "rev-vdW-DF2 single point on a slab in our DFT code, with a search for lower electronic states, 3 runs (72 to 78 atoms): 14 to 631 s each on 16 vCPUs (AMD EPYC, Intel Xeon).", "r²SCAN+rVV10 single point on a slab in our DFT code, with a search for lower electronic states, 2 runs (72 to 78 atoms): 104 to 119 s each on 16 vCPUs (AMD EPYC).", "optB88-vdW single point on a slab in our DFT code, with a search for lower electronic states, 2 runs (72 to 78 atoms): 31 to 74 s each on 16 vCPUs (AMD EPYC, Intel Xeon).", "RPBE single point on a slab in our DFT code, with a search for lower electronic states, 2 runs (72 to 78 atoms): 40 to 104 s each on 16 vCPUs (Intel Xeon).", "searches for saddles and their ends with a learned potential, and not DFT (78 atoms): 17 s on one shared H100.", "rev-vdW-DF2 force constants of an adsorbate by finite differences in our DFT code (78 atoms): 715 s on 16 vCPUs (Intel Xeon)."]}